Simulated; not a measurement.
{"formula": "Co4N", "space_group": "Pm-3m", "property": "orbital make-up of the electronic states", "method": {"name": "r²SCAN, with Löwdin's projections of the states", "program": "our DFT code", "known_error": "In our tests on 61 crystals, our DFT code and VASP agreed within 0.05 eV on a centre and 1 point on a share nine times in ten, but another choice of orbitals often changes a share by 10 to 60% of itself, and typically moves a centre by 0.1 eV, or by 0.3 for an early metal's d and 0.7 for a metal's p."}, "notes": ["Our DFT code projects the states on free atoms' orbitals, made orthogonal by Löwdin's method, and our own script averages over energy, so counts and shares are approximate.", "A shell's centre is the mean energy of the middle 80% of its filled states, over all its element's atoms, and its marks are the means around their 10% and 90% points. Its count includes its share of the bonds, so a formally empty shell has one too.", "What a shell has below the lowest energy that is counted, as in the 2s bands of N, O and F, is left out, so its count can be short.", "Energies are from the Fermi level, and states are counted down to −12 eV. A shell may have gaps between its marks, so its centre is a mean and needn't be a level. Weight in a distant band can pull a mark far out, and the centre too.", "Densities of states are of both spins, and are converged to about 5%, except beside narrow peaks and in dips. Those at the Fermi level are averaged over about 0.1 eV, so beside a steep edge they take in its tail.", "The rest of the states lies in shells that aren't named, such as most elements' outer s, or in no orbital, as between the atoms. Most metals' empty p shells aren't projected on, so their neighbours' counts and shares take in part of that weight.", "The remaining notes are on the crystal's structure and ground state.", "r²SCAN can give a metal moments that are too large, or that the real one lacks, and can choose the wrong order.", "r²SCAN puts the magnetic metals Cr, Fe and Co too low in energy beside many of their compounds, so this crystal's energy above the hull may be too high."], "values": {"filled_shells": {"Co 3d": {"electrons_per_atom": 7.7, "centre_eV": -2.77, "lower_mark_eV": -5.2, "upper_mark_eV": -0.8}, "N 2p": {"electrons_per_atom": 4.3, "centre_eV": -7.27, "lower_mark_eV": -8.9, "upper_mark_eV": -2.9}}, "states_at_the_fermi_level_per_eV_per_atom": 0.98, "mean_states_per_eV_per_atom_in_ranges_from_the_fermi_level": {"−1.5 to 0 eV": 0.98, "−0.3 to 0 eV": 0.74, "0 to 0.3 eV": 1.1, "0 to 1.5 eV": 0.92}, "shares_at_the_fermi_level_percent": {"Co 3d": 93, "N 2p": 3, "the rest": 4}, "states_at_the_fermi_level_per_eV_per_atom_of_its_element": {"Co 3d": 1.14, "N 2p": 0.13}}, "structure": {"cell": {"a": 3.704}, "sites": [["Co", "1a", 0, 0, 0], ["Co", "3c", 0, 0.5, 0.5], ["N", "1b", 0.5, 0.5, 0.5]], "relaxed_in": "r²SCAN", "starting_structure": "a calculated one from the Materials Cloud three-dimensional crystals database, as copied in the data set Massive Atomic Diversity"}, "ground_state": {"method": "r²SCAN", "program": "our DFT code", "energy_above_hull_meV_per_atom": 94, "magnetic_order": "ferromagnetic"}, "notes_on_the_results": {"notes": ["Within 1.5 eV of the Fermi level the density of states, per eV and atom and averaged over about 0.1 eV, is highest (1.56) at −0.85 eV. Within 1.5 eV of the Fermi level it is lowest (0.29) at the upper end of that range."]}, "run_times": {"this_property": ["Our DFT code, r²SCAN single point with density of states (5 atoms, 10×10×10 k-mesh, 18×18×18 k-mesh for the density of states, spin-polarised): 34 s on 4 vCPUs (Intel Xeon)."]}}